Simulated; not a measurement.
{"formula": "AgZr2(PO4)3", "space_group": "R-3c", "property": "dielectric response", "method": {"name": "r²SCAN perturbation theory, at 0 K", "program": "dft", "known_error": "In our tests against measurements, in r²SCAN, electronic permittivities under 5, in transition metals' compounds, were typically 10% off (4 crystals), and static ones under 20 were 4% off (85, mostly measured at room temperature)."}, "notes": ["The indices and the reflectance, at normal incidence, hold well below the gap and above the vibrations, and the polarisability is by Clausius and Mossotti's relation. A single permittivity is a mean over directions, and the single index and the reflectance follow from the mean electronic permittivity. The principal indices are listed lowest first, and the birefringence is their spread.", "Tensors have x along a and y in the plane of a and b, and a Born tensor is that of the atom at its site's listed position, with a row for each direction of the field. An element's sites are numbered in the structure's order.", "The listed frequencies are harmonic, at Γ and transverse, with each degenerate set given once. Stability away from Γ wasn't calculated.", "The remaining notes are on the crystal's structure and ground state.", "r²SCAN puts Cu's and Ag's filled d levels too high, so such a compound's gap is typically 0.8 to 1.5 eV too narrow, and can close."], "caution": "Some of these results are doubtful; see the notes after them.", "values": {"static_permittivity": 13.4, "electronic_permittivity": 3.03, "ionic_permittivity": 10.4, "refractive_index": 1.74, "principal_refractive_indices": [1.729, 1.729, 1.767], "birefringence": 0.039, "reflectance_below_the_gap": 0.073, "electronic_polarisability_Å3_per_formula_unit": 25.0, "static_permittivity_tensor": [[15.2, 0, 0], [0, 15.2, 0], [0, 0, 9.95]], "electronic_permittivity_tensor": [[2.99, 0, 0], [0, 2.99, 0], [0, 0, 3.12]], "born_charges_e": [{"site": "Ag", "mean": 1.37, "tensor": [[1.21, 0.04, 0], [-0.04, 1.21, 0], [0, 0, 1.69]]}, {"site": "Zr", "mean": 5.62, "tensor": [[5.44, -0.05, 0], [0.05, 5.44, 0], [0, 0, 5.98]]}, {"site": "P", "mean": 4.38, "tensor": [[4.81, 0, 0], [0, 4.37, -0.2], [0, -0.66, 3.95]]}, {"site": "O1", "mean": -2.1, "tensor": [[-1.54, 0.71, 0.71], [0.71, -2.33, -1.23], [0.67, -1.26, -2.44]]}, {"site": "O2", "mean": -2.19, "tensor": [[-1.47, 0.87, 0.3], [0.94, -3.29, -0.68], [0.39, -0.79, -1.81]]}], "infrared_active_frequencies_cm-1": [16, 23, 90, 114, 124, 151, 153, 186, 226, 228, 240, 285, 298, 305, 375, 408, 546, 552, 563, 626, 642, 1000, 1007, 1018, 1025, 1055, 1185], "permittivity_that_each_adds": [0.95, 3.46, 0.0, 0.08, 0.0, 0.29, 0.49, 0.11, 0.2, 0.02, 0.28, 0.06, 2.11, 1.19, 0.12, 0.0, 0.01, 0.0, 0.0, 0.06, 0.0, 0.63, 0.01, 0.2, 0.05, 0.02, 0.05], "other_optical_frequencies_cm-1": [66, 74, 90, 108, 126, 136, 139, 151, 159, 182, 188, 191, 229, 256, 259, 285, 288, 297, 317, 363, 404, 416, 420, 425, 428, 435, 549, 557, 569, 579, 584, 628, 658, 1000, 1011, 1026, 1032, 1040, 1052, 1055, 1077, 1199, 1209], "highest_polar_longitudinal_frequency_cm-1": 1240}, "structure": {"cell": {"a": 8.877, "c": 22.802}, "sites": [["Ag", "6b", 0, 0, 0], ["Zr", "12c", 0, 0, 0.1449], ["P", "18e", 0.2896, 0, 0.25], ["O", "36f", 0.0156, 0.1992, 0.1951], ["O", "36f", 0.0248, 0.1957, 0.9127]], "relaxed_in": "r²SCAN", "starting_structure": "a calculated one from the Materials Cloud three-dimensional crystals database, as copied in the data set Massive Atomic Diversity"}, "ground_state": {"method": "r²SCAN", "program": "dft", "energy_above_hull_meV_per_atom": 0, "magnetic_order": "none"}, "notes_on_the_results": {"notes": ["Of the 10.4 that the ions add to the mean permittivity, 3.46 comes from the vibration at 23 cm⁻¹ (kinetic energy 85% Ag), 2.11 from that at 298 cm⁻¹ (59% O and 37% Zr) and 1.19 from that at 305 cm⁻¹ (70% O and 29% Zr). The lowest vibration that adds 0.1 or more is at 16 cm⁻¹ (95% Ag), and adds 0.95. The polar vibrations' mean frequency, weighted by what each adds and taken over inverse squares, is 32 cm⁻¹.", "The lowest optical vibration's kinetic energy is 95% Ag, and the highest one's 66% O and 34% P.", "The lowest frequency is too near zero to tell whether the crystal would distort, since for such a vibration a real one under 20 cm⁻¹ can't be told from an imaginary one.", "The structure's symmetry forbids piezoelectricity."]}, "run_times": {"this_property": ["r²SCAN DFPT Γ-point phonons, permittivity and Born charges with their ground state (36 atoms, 25 k-points, further k-points of its own for the field's response): 99 s on 16 vCPUs (AMD EPYC)."]}}